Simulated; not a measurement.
{"film": "amorphous In–Ga–Zn oxide (In:Ga:Zn = 1:4:1)", "defect": "an added O₂ molecule", "series": "O₂ molecules in amorphous In–Ga–Zn oxide (In:Ga:Zn = 1:4:1), from site to site", "method": "Plane-wave PAW DFT in our DFT code, at the one k-point (¼, ¼, ¼) and at the film's own fixed lattice. r²SCAN found the structures, with the middle of a smooth cutoff at 330 eV in the searches and then at 540 eV. HSE06, DD-PBE0 and HISS are single points at those structures, at 510 eV. DD-PBE0 has 1/ε∞ = 0.294 of exact exchange, by the film's calculated ε∞, and HISS is a double range-separated hybrid. An even number of electrons was relaxed without spin, and then tested for a lower magnetic state in r²SCAN, but not in the hybrids. \"HSE06, relaxed\" is no single point, but has each structure converged again in HSE06. At each charge DFT relaxed starting structures about the site. Where a first round of those gave a form of the wanted sort, with an even number of electrons, a learned potential proposed more. The lowest form of that sort was taken, which needn't be the lowest in the cell. Where hops were searched, it then settled, step by step, into any lower minimum that it reaches with its charge kept, either over less than 0.2 eV or, if that minimum is no hop away, by a way no higher than its lowest hop. The film wasn't annealed about it. The two added O stay bonded: as a molecule at 0, a superoxide at −1 and a peroxide at −2. Unlike other even forms, the molecule was relaxed with spin, as a triplet, and has to keep at least 1.4 of its spin of 2 on its own atoms. Two separate added O may lie lower, and so may the charge −4, as two oxide ions. The first starts lay within about 3.5 Å of the chosen O, and were followed wherever they relaxed to. No dispersion correction was added, which would lower a molecule's energy in the film. Its turning and rattling are treated as harmonic vibrations, which is crude in a wide void. A formation energy has the Fermi level at the same method's conduction edge, counts O from ½O₂ at rest, and has Kumagai and Oba's correction for a charge's images. A level (q/q′) is the Fermi level at which those charges' lowest forms tie. Unless they say otherwise, levels are counted from the same method's conduction edge in the perfect cell, with its atoms at rest, so a positive one is in the band. The valence edge is that cell's highest filled level, and a level under it means that the holes would rather be in the band. Two charges' forms may lie at different places, and what is calculated from both then includes the energy of that move. The edges are from a 2×2×2 mesh through Γ. Electrons that spread over more than a quarter of the atoms are the band's, and give no value. Atoms' charges and spins, lengths and harmonic wavenumbers are r²SCAN's, the last with all but the defect's own atoms held. A free energy adds the ideal gases, those atoms' modes and an O₂'s spin states, less the chosen O's three modes for each O of the film that those atoms include or replace, and no other change in the film's vibrations or edges. To see whether the glass itself had relaxed, each of r²SCAN's forms was undone and relaxed, which can miss a gain. A form one hop away wasn't, and may include one. It's the end of a hop that was recorded, and others may end lower. In, Ga and Zn count as bonded to O, F or N within 2.65, 2.35 and 2.5 Å, and to Cl within 0.35 more. Two anions are bonded within 2.1 Å, or 2.3 with Cl. A metal's count of O leaves out an added O₂. Its bond to O is broken or made if it passes that length by 0.15 Å on both sides. Coordinates are in Å from the middle of the defect's anions, or from the O that has most of a lone hole, as are a form's distances to the chosen site and to other forms. The film's change leaves out any atom that is added or taken out, with its bonds.", "film's_making": "The film is modelled by 8 cubic, periodic and stoichiometric cells of 174 atoms, with no surface and no hydrogen of their own. A learned potential cooled each from a melt, at 10 K/ps from 1,900 to 700 K, at no pressure. r²SCAN relaxed the cells to zero pressure, though a cube keeps a shear stress of about 1 GPa, and aged them: it put a vacancy (neutral, and +2) or a proton at each O, or a hydride beside each metal atom, relaxed, undid that and relaxed again, and kept any form that was over 0.04 eV lower with no O–O or metal–metal bond. A wider search can still find lower ones. A sputtered or ALD film isn't made so, and its structure may differ.", "known_errors": "At 30 sites of ten such defects in three compositions, r²SCAN's search was repeated with up to twice the starts and other random shakes. Of their 55 forms, 51 kept their energy within 0.05 eV. The other four differed by 0.3 to 0.5 eV (20 to 35% of r²SCAN's mean gap), two each way, so a search can miss a lower form. In cells four times as large, relaxed again in r²SCAN at the lower cutoff and with no new search, 55 formation energies moved by 0.13 eV, and 39 levels by 0.12 (root mean squares; both about 9% of that gap). Those of charged added O, of two holes and of two trapped electrons moved by up to 0.5. At the same structures, 16 r²SCAN levels differed in VASP by 0.04 eV, and 47 formation energies by 0.08 (root mean squares; 3 and 6% of that gap). From each method's conduction edge, 27 two-electron levels of added O, and of N, F or Cl in an O's place, lay on average 0.60 eV higher in r²SCAN than in the RPA with G₀W₀'s edge, and 0.42 higher in HSE06 (20 and 14% of G₀W₀'s gap). DD-PBE0's and HISS's differed from the RPA's by 2 and 4% of it (root mean squares).", "lab_check": "No energy or level of this defect in an amorphous film was compared with a measurement, so those and their trends with composition are unchecked. We found no sound measured energy of a peroxide of In, Ga or Zn. In crystals, the enthalpies of making Li₂O₂, SrO₂ and BaO₂ from their metals' oxides and O₂ were compared with measured ones, at 298 K and with r²SCAN's harmonic modes. HSE06's were too high by 0.29 eV for each added O (a root mean square; 49% of their size), which misses our bar of 0.2 eV, DD-PBE0's by 49%, HISS's by 41% and r²SCAN's by 27%. HSE06's changes between metals were off by 17% of the measured changes, within our bar of 50%. HSE06's gap of amorphous InGaZnO₄ is 21% under measured ones, and DD-PBE0's and HISS's are 8 to 9% over.", "cell": {"atoms": "In12 Ga48 Zn12 O102", "side_Å": 12.89, "film's_density_g/cm³": 5.53}, "site": "cell 7, site 104, an O that was chosen beside its cell's widest void", "cell's_gap_eV": {"r²SCAN": 1.79, "HSE06": 2.99, "DD-PBE0": 4.14, "HISS": 3.94, "HSE06, relaxed": 3.04}, "calculated_static_permittivity_in_the_correction": 11.9, "charges": [{"charge": "0", "starting_structures": "37, of which 5 shared their charge with a band, or had another spin on the molecule", "it_is": "a triplet O₂ molecule", "bonds": ["O–O at 1.212 Å"], "its_anions": [{"atom": "O", "its_metals_(and_how_many_O_each_has)": "none", "Bader_charge_e": -0.11, "spin": 0.84}, {"atom": "O", "its_metals_(and_how_many_O_each_has)": "none", "Bader_charge_e": -0.02, "spin": 0.94}], "from_the_chosen_site_Å": 9.16, "film's_change": {"furthest_move": "O by 0.52 Å", "move_over_0.5_Å": "1 O"}, "atoms_within_3.5_Å_xyz": "O 0.41 0.44 -0.05; O -0.41 -0.44 0.05; O -1.11 2.09 1.20; O 1.42 -2.02 1.02; O -1.82 -0.49 -1.98; Zn 2.61 -0.40 1.06; O 1.28 -1.40 -2.12; Ga 0.41 1.86 2.12; O 0.23 1.18 -2.66; Ga -2.29 0.73 1.67; O -1.08 -0.57 2.69; Ga 1.93 0.41 -2.31; Ga 1.42 -2.59 -0.71; O 2.95 0.23 -0.75; O 2.09 1.27 2.02; O -2.96 -0.87 0.97; Ga -0.85 -2.01 -2.47; O -0.29 -3.18 -1.12", "its_own_atoms'_wavenumbers_cm⁻¹": [1532, 252, 229, 196, 173, 115], "formation_energy_eV": {"r²SCAN": 0.9, "HSE06": 1.38, "DD-PBE0": 1.35, "HISS": 1.32, "HSE06, relaxed": 1.36}, "to_add_for_a_free_energy_eV": {"against": "0.2 bar of O₂", "100 °C": 0.67, "250 °C": 0.91}}, {"charge": "−1", "starting_structures": "14, of which 2 shared their charge with a band, or had another spin on the molecule", "it_is": "a superoxide ion", "bonds": ["O–O at 1.324 Å"], "its_anions": [{"atom": "O", "its_metals_(and_how_many_O_each_has)": "Ga at 2.17 Å (4 O), In at 2.56 Å (5 O)", "Bader_charge_e": -0.4, "spin": 0.47}, {"atom": "O", "its_metals_(and_how_many_O_each_has)": "Ga at 2.05 Å (4 O)", "Bader_charge_e": -0.41, "spin": 0.43}], "from_the_chosen_site_Å": 3.29, "film's_change": {"furthest_move": "O by 0.76 Å", "move_over_0.5_Å": "2 O", "bonds_broken": "1 In–O"}, "its_own_atoms'_wavenumbers_cm⁻¹": [1186, 431, 334, 226, 217, 204], "highest_filled_Kohn–Sham_level,_where_it's_over_the_valence_edge_and_lies_at_the_defect,_from_the_conduction_edge_eV": {"r²SCAN": -0.96, "HSE06": -2.21, "DD-PBE0": -3.39, "HISS": -3.31, "HSE06, relaxed": -2.01}, "formation_energy_eV": {"r²SCAN": 0.46, "HSE06": 0.66, "DD-PBE0": 0.17, "HISS": 0.17, "HSE06, relaxed": 0.62}, "of_which_the_images'_correction_in_r²SCAN_eV": 0.1, "to_add_for_a_free_energy_eV": {"against": "0.2 bar of O₂", "100 °C": 0.72}}, {"charge": "−2", "starting_structures": "49, of which 1 went to another place or bonding", "it_is": "a peroxide ion", "bonds": ["O–O at 1.453 Å"], "its_anions": [{"atom": "O", "its_metals_(and_how_many_O_each_has)": "Ga at 1.90 Å (4 O), In at 2.27 Å (5 O), Zn at 2.39 Å (4 O)", "Bader_charge_e": -0.71}, {"atom": "O", "its_metals_(and_how_many_O_each_has)": "Ga at 2.00 Å (4 O), In at 2.11 Å (5 O), Zn at 2.49 Å (4 O)", "Bader_charge_e": -0.73}], "from_the_chosen_site_Å": 5.29, "film's_change": {"furthest_move": "O by 1.70 Å", "move_over_0.5_Å": "5 O, 1 Zn and 2 Ga", "bonds_broken": "2 In–O and 2 Ga–O", "bonds_made": "3 Ga–O and 1 Zn–O"}, "its_own_atoms'_wavenumbers_cm⁻¹": [923, 628, 555, 336, 288, 273], "highest_filled_Kohn–Sham_level,_where_it's_over_the_valence_edge_and_lies_at_the_defect,_from_the_conduction_edge_eV": {"HSE06, relaxed": -2.41}, "formation_energy_eV": {"r²SCAN": -0.02, "HSE06": -0.05, "DD-PBE0": -1.05, "HISS": -0.98, "HSE06, relaxed": -0.11}, "of_which_the_images'_correction_in_r²SCAN_eV": 0.46, "to_add_for_a_free_energy_eV": {"against": "0.2 bar of O₂"}}], "between_the_charges'_forms_in_r²SCAN_Å": {"0 and −1": 10.2, "0 and −2": 8.9, "−1 and −2": 6.5}, "levels_from_the_conduction_edge_eV": {"(0/−2)": {"r²SCAN": -0.46, "HSE06": -0.72, "DD-PBE0": -1.2, "HISS": -1.15, "HSE06, relaxed": -0.74}, "(0/−1)": {"r²SCAN": -0.44, "HSE06": -0.71, "DD-PBE0": -1.18, "HISS": -1.14, "HSE06, relaxed": -0.74}, "(−1/−2)": {"r²SCAN": -0.49, "HSE06": -0.72, "DD-PBE0": -1.21, "HISS": -1.16, "HSE06, relaxed": -0.74}}, "correlation_energy_U,_the_second_electron's_level_less_the_first's_eV": {"r²SCAN": -0.05, "HSE06": -0.01, "DD-PBE0": -0.03, "HISS": -0.02, "HSE06, relaxed": 0.0}, "stablest_of_these_charges_at_the_conduction_edge,_before_any_hop": {"r²SCAN": "−2", "HSE06": "−2", "DD-PBE0": "−2", "HISS": "−2", "HSE06, relaxed": "−2"}, "those_methods_agree_on_it": true, "note_on_the_runs": "A run of rough relaxations has up to four, with the time of all and the steps of the longest.", "run_times": ["rough r²SCAN relaxations of a search, in our DFT code, 10 runs (176 atoms): 181 to 1,432 s each on 8 vCPUs (AMD EPYC, Intel Xeon).", "rough r²SCAN relaxations of a search, in our DFT code, 32 runs (174 to 176 atoms): 89 to 2,236 s each on 4 vCPUs (AMD EPYC, Intel Xeon).", "relaxations with a learned potential, and not DFT, 2 runs (176 atoms): 5 to 6 s each on one shared H100.", "r²SCAN relaxation and single point, in our DFT code (176 atoms): 450 s on 16 vCPUs (AMD EPYC).", "single points in HSE06, DD-PBE0, HISS, with the search for lower states, in our DFT code, 3 runs (176 atoms): 42 to 245 s each on one H100.", "HSE06 relaxation and single point, in our DFT code, 3 runs (176 atoms): 22 to 95 s each on one H100.", "r²SCAN force constants by finite differences, in our DFT code, 4 runs (174 to 176 atoms): 360 to 2,554 s each on 8 vCPUs (AMD EPYC, Intel Xeon).", "r²SCAN relaxation and single point, in our DFT code, 4 runs (174 to 176 atoms): 209 to 405 s each on 8 vCPUs (AMD EPYC, Intel Xeon).", "the molecule O₂ in each method, in our DFT code (2 atoms): 68 s on one H200.", "rough r²SCAN relaxations of a search, in our DFT code (174 atoms): 8 s on one H200.", "r²SCAN relaxation and single point, in our DFT code (174 atoms): 13 s on one H200.", "single points in HSE06, DD-PBE0, HISS, with the search for lower states, in our DFT code (174 atoms): 37 s on one H200.", "HSE06 relaxation and single point, in our DFT code (174 atoms): 23 s on one H200.", "single points in r²SCAN, HSE06, DD-PBE0, HISS, with the search for lower states, in our DFT code (174 atoms): 114 s on one H200.", "single points in HSE06, with the search for lower states, in our DFT code (174 atoms): 35 s on one H200."]}